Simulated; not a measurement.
{"formula": "C4H5N5O2", "space_group": "P2_1/c", "property": "relaxed structure and formation energy", "method": {"name": "r²SCAN+rVV10", "program": "dft", "known_error": "On molecular and organic crystals with hydrogen in our tests, none with a Hubbard U, it put 14 formation energies 0.1 eV per atom below their measured enthalpies, and made volumes 5% too small, on average. Its competing phases and elements may have used any of our builds. Put on one zero, their energies agreed within 0.13 meV per atom in nine of ten, but about one magnetic run in fifty ended in another state."}, "notes": ["The hull is built from a list of measured and predicted phases of these elements, in the same method. Most of those were relaxed by a learned potential and then loosely by DFT, which in a few left the potential's cell as it was.", "The formation energy leaves out zero-point energy, which matters with so much hydrogen, and in our tests those of compounds rich in N–H bonds lay 0.06 to 0.19 eV per atom below their measured enthalpies.", "The cohesive energy is relative to free atoms, and not to free molecules.", "An organic compound can lie far above the hull and still keep, since its bonds change only over high barriers.", "The groups are judged by their atoms' distances, and leave out bonds to metals.", "A label such as C1 counts that element's sites, in the structure's order.", "The formation energy is relative to graphite, H₂ molecules, O₂ molecules and N₂ molecules.", "Our list of phases has no other structure of this formula, so none was compared.", "In a crystal of molecules, the gap in r²SCAN+rVV10 was typically 35 to 45% narrower than by G₀W₀ in our tests."], "structure": {"cell": {"a": 3.486, "b": 15.933, "c": 11.147, "beta": 97.9}, "sites": [["C", "4e", 0.0361, 0.188, 0.2118], ["C", "4e", 0.0554, 0.1724, 0.3366], ["C", "4e", 0.1421, 0.1354, 0.1201], ["C", "4e", 0.2153, 0.0984, 0.4055], ["H", "4e", 0.0683, 0.1458, 0.5638], ["H", "4e", 0.309, 0.6483, 0.6934], ["H", "4e", 0.3188, 0.0493, 0.5737], ["H", "4e", 0.3833, 0.0583, 0.8938], ["H", "4e", 0.4601, 0.5187, 0.7196], ["O", "4e", 0.369, 0.0419, 0.3518], ["O", "4e", 0.5698, 0.5691, 0.6889], ["N", "4e", 0.0831, 0.7399, 0.113], ["N", "4e", 0.1122, 0.7347, 0.811], ["N", "4e", 0.1754, 0.7079, 0.7038], ["N", "4e", 0.193, 0.0979, 0.5233], ["N", "4e", 0.2303, 0.0908, 0.047]], "relaxed_in": "r²SCAN+rVV10", "before_relaxation": {"source": "a measured one from the Crystallography Open Database", "space_group": "P2_1/c", "cell": {"a": 3.667, "b": 16.361, "c": 11.335, "beta": 97.76}, "sites": [["C", "4e", 0.0888, 0.1881, 0.215], ["C", "4e", 0.0983, 0.172, 0.3362], ["C", "4e", 0.1989, 0.1376, 0.1227], ["C", "4e", 0.2428, 0.0985, 0.4045], ["H", "4e", 0.1217, 0.1406, 0.5506], ["H", "4e", 0.2138, 0.6645, 0.6934], ["H", "4e", 0.3064, 0.0594, 0.5638], ["H", "4e", 0.4369, 0.0651, 0.8816], ["H", "4e", 0.4778, 0.5287, 0.7214], ["O", "4e", 0.3799, 0.0427, 0.3525], ["O", "4e", 0.4954, 0.5741, 0.686], ["N", "4e", 0.0375, 0.7365, 0.1138], ["N", "4e", 0.052, 0.7374, 0.8085], ["N", "4e", 0.1207, 0.7119, 0.7032], ["N", "4e", 0.2212, 0.0996, 0.5196], ["N", "4e", 0.287, 0.0964, 0.0505]]}}, "values": {"formation_energy_eV_per_atom": -0.248, "energy_above_hull_meV_per_atom": 227, "cohesive_energy_eV_per_atom": 4.76, "band_gap_eV": 4.13, "gap_is_direct": false, "least_direct_gap_eV": 4.18, "density_g_per_cm3": 1.68, "volume_Å3_per_atom": 9.58, "magnetic_order": "none", "covalent_groups_of_non_metals_per_formula_unit": {"C4H3N5O": 1, "H2O": 1}, "dimensions_of_bonding": 0, "is_polar": false, "nearest_neighbours_Å": {"H–O": 0.97, "H–N": 1.02, "C–N": 1.15, "C–O": 1.24, "N–N": 1.32}, "neighbours": {"C1 and C2": "1 N at 1.33 to 1.35 Å and 2 C at 1.41 to 1.47 Å", "C3": "1 N at 1.15 Å and 1 C at 1.41 Å (N–C–C 178°)", "C4": "1 O at 1.24 Å, 1 N at 1.33 Å and 1 C at 1.47 Å", "H1": "1 N at 1.02 Å, facing 1 N at 2.14 Å (N–H···N 166°)", "H2": "1 N at 1.07 Å, facing 1 O at 1.56 Å (N–H···O 170°)", "H3": "1 N at 1.02 Å, facing 1 O at 1.93 Å (N–H···O 169°)", "H4": "1 O at 0.97 Å, facing 1 N at 1.93 Å (O–H···N 153°)", "H5": "1 O at 0.97 Å, facing 1 O at 1.83 Å (O–H···O 147°)", "O1": "1 C at 1.24 Å", "O2": "2 H at 0.97 Å (108° apart)", "N1 and N2": "1 N at 1.32 Å and 1 C at 1.33 to 1.35 Å (N–N–C 104°)", "N3": "1 H at 1.07 Å and 2 N at 1.32 Å (N–N–N 116°)", "N4": "2 H at 1.02 Å (120° apart) and 1 C at 1.33 Å", "N5": "1 C at 1.15 Å"}, "lowest_mixture_of_other_formulas": [{"formula": "NH4CH2O2N", "space_group": "Ibam", "share_of_atoms": 0.43, "formation_energy_eV_per_atom": -0.731, "structure_is_from": "the Materials Project"}, {"formula": "N2", "space_group": "P4_2/mnm", "share_of_atoms": 0.219, "formation_energy_eV_per_atom": -0.047, "structure_is_from": "the Materials Project"}, {"formula": "C", "share_of_atoms": 0.195}, {"formula": "NH4HCO3", "space_group": "Pccn", "share_of_atoms": 0.156, "formation_energy_eV_per_atom": -0.965, "structure_is_from": "the Materials Project"}], "energy_above_that_mixture_meV_per_atom": 227}, "measured": ["The calculation began from the structure of COD 7226795 (doi:10.1039/C6RA22151C).", "Measured: volume 10.53 Å³/atom (298 K, diffraction)."], "notes_on_the_results": {"notes": ["DFT reaches this structure both by itself and after a learned potential has taken the relaxation's first steps. No distortion of lower symmetry was looked for, except any that an order of spins or orbitals brings, so the crystal may be unstable against one.", "Its volume ends 9% smaller than in the measured structure from which it began. The calculation leaves out thermal and zero-point expansion.", "The strongest bonds, judged by their lengths, form separate C₄H₃ON₅ and H₂O groups, and the shortest contact between those is H–O at 1.56 Å. Between atoms other than H it is O–N at 2.62 Å.", "No moments survive from a start with parallel spins.", "The band gap is indirect, from Γ to the zone-boundary point k = (0.5, 0, 0). The least direct gap lies at Γ. Here k is in the reciprocal axes of the conventional cell."]}, "run_times": {"relaxation_and_ground_state": ["The learned potential PET-MAD, first guess at the structure, which DFT may not use (64 atoms): 26 s on 4 vCPUs (Intel Xeon).", "r²SCAN+rVV10 single point, 2 runs (64 atoms, spin-polarised): 12 s (12 k-points) and 20 s (16 k-points) on 16 vCPUs.", "r²SCAN+rVV10 relaxation, 5 runs (64 atoms): from 12 s (16 k-points, 2 steps) to 35 s (12 k-points, 13 steps) on 16 vCPUs (AMD EPYC), summing to 1.9 min.", "r²SCAN+rVV10 single point with band energies, 2 runs (64 atoms, 16 k-points): 10 s (bands at 10 k-points) and 25 s (bands at 54 k-points) on 16 vCPUs.", "Together these used 49 vCPU-minutes."]}}